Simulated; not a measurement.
{"formula": "Sb2S3", "space_group": "Pnma", "property": "point defect", "of": {"defect": "S on Sb's site", "site": ["Sb", "4c", 0.029, 0.25, 0.1734]}, "method": {"name": "HSE06 supercell at one k-point, with the atoms relaxed from where r²SCAN+rVV10 left them after a search in PBEsol, and corrected for its size, with r²SCAN+rVV10's changes of energy in a larger supercell of 120 atoms", "program": "VASP 6.6.1, with our DFT code for the band gap and the permittivities, and pydefect 0.10.1 for the correction", "known_error": "This sort of defect wasn't checked systematically, but donors' levels deeper than 0.1 eV were 0.3 eV from measured ones on average, and anion vacancies' 0.5 eV; those tests had no larger supercell and no relaxation in the hybrid."}, "notes": ["Only the nearest neighbours are listed, so longer bonds may be left out. An element's sites are numbered in the order in which the structure lists them.", "The remaining notes are on the crystal's structure and ground state.", "The gap in r²SCAN+rVV10 is typically 20 to 30% too narrow, by our tests."], "caution": "The crystal's structure or ground state is in some doubt; see the notes after the results.", "structure": {"cell": {"a": 11.472, "b": 3.841, "c": 11.215}, "sites": [["Sb", "4c", 0.029, 0.25, 0.1734], ["Sb", "4c", 0.3525, 0.25, 0.9652], ["S", "4c", 0.0496, 0.25, 0.6224], ["S", "4c", 0.2048, 0.25, 0.3092], ["S", "4c", 0.376, 0.25, 0.5607]], "relaxed_in": "r²SCAN+rVV10", "starting_structure": "a measured one from the Crystallography Open Database"}, "values": {"host_band_gap_eV": 1.83, "stable_charges": [1, -1], "transition_levels": [{"charges": "+1/-1", "above_valence_band_eV": 0.63, "below_conduction_band_eV": 1.2}]}, "ground_state": {"method": "r²SCAN+rVV10", "program": "our DFT code", "energy_above_hull_meV_per_atom": 0, "magnetic_order": "none"}, "notes_on_the_results": {"notes": ["Charges from +1 to −1 were calculated, in a supercell of 60 atoms whose images lie 11.2 Å apart. There, at one mean-value k-point, away from Γ, VASP relaxed 24 defect structures with PBEsol, and then, with r²SCAN+rVV10, the best at each charge that the defect held. A relaxation stops, often at its first step in the second functional, once it is predicted to gain under 4 meV more in the first or 8 meV in the second, and that gain is counted. One that runs out of steps may have up to 50 meV left. The size correction (after Kumagai and Oba) uses a static permittivity of 11 to 124 by axis. Each of two sites of Sb had its own search through the charges. The numbers here are for the site Sb1, on which the defect costs least in r²SCAN+rVV10, to within 0.05 eV, at a charge of −1.", "VASP then relaxed the perfect cell and three of the defect's structures in HSE06, on the same lattice but without dispersion forces. The perfect cell's atoms moved by up to 0.04 Å, which gained 0.26 eV, and the defect's structures were given the same moves beforehand. The valence-band top is the perfect cell's highest level, moved by r²SCAN's step from its k-point to the true top. The gap of 1.83 eV is HSE06's by our DFT code on r²SCAN's structure, plus the 0.01 eV by which relaxing widened it at the cell's k-point. These values leave out spin–orbit coupling, which narrows the ground state's gap by 0.05 eV.", "With r²SCAN+rVV10, VASP also relaxed the states that are stable or nearly so in a larger supercell, of 120 atoms whose images lie 16.0 Å apart, and corrected them likewise. That changed their energies by −0.01 eV at +1, −0.01 eV at 0 and +0.01 eV at −1. HSE06 wasn't run in that cell, and its energies at those charges are given the same changes.", "As the Fermi level rises through the gap, the defect's charge goes from +1 to −1. (+1/−1) lies 0.63 eV above the valence-band top and 1.20 eV below the conduction-band bottom. It takes more than one electron at once (negative U), and there the charge 0 lies 0.17 eV higher.", "Counting from the valence-band top, the study from r²SCAN+rVV10's energies, in HSE06's gap of 1.82 eV on r²SCAN's structure, has (+1/−1) at 0.58 eV.", "At a charge of +1, it has 3 S at 2.06 Å, where Sb had 3 S at 2.49 to 2.52 Å, and lies 0.6 Å off the site. At a charge of −1, it has 2 S at 2.04 Å, where Sb had 3 S at 2.49 to 2.52 Å (of which 1 S is now 3.36 Å away), and lies 0.7 Å off the site.", "The defect's own relaxation in HSE06 gained 0.03 eV at +1, 0.05 eV at 0 and 0.04 eV at −1.", "The following capture's numbers are only for information, and aren't settled, since one of its two states isn't counted as stable. At a charge of +1 the defect can capture an electron from the conduction-band bottom, which frees 1.03 eV. The atoms then move, by 8.3 amu^½ Å in mass-weighted distance, and give 1.25 eV to phonons, which is more than that, so it gives off no light. Of that relaxation, 0.12 eV is the correction for the cell's size, mostly for the ions' polarisation beyond it. The motion and its forces are only those within the cell. By the forces that set off that motion, the phonons' mean energy is 11 meV, and so the Huang–Rhys factor is 119. The two states' parabolas cross 0.01 eV up, which is the classical barrier to capture without light. Any error in HSE06's gap passes into these energies. This capture is at the level (+1/0), 0.80 eV above the valence-band top and 1.03 eV below the conduction-band bottom. That isn't among the levels above, since the state at a charge of 0 misses being stable by 0.17 eV where it comes nearest. In that state, with one unpaired electron and 39% of the atoms' spin on one S, it has 2 S at 2.00 Å, where Sb had 3 S at 2.49 to 2.52 Å (of which 1 S is now 3.18 Å away), and lies 0.7 Å off the site.", "The levels on the other site are only for information, and are from r²SCAN+rVV10's energies in the first supercell, counted from HSE06's valence-band top. On Sb2 it costs 0.33 eV more in mid-gap, and has (+1/−1) at 0.70 eV.", "The remaining notes are on the crystal's structure and ground state.", "Only estimates put some other structures of this formula higher, so one may still be lower. They rest partly on a stored DFT result in ABINIT's r²SCAN, shifted by a fit to the scale of our DFT code's r²SCAN+rVV10, and partly on a structure that a learned potential relaxed, and DFT didn't."]}, "run_times": {"this_property": ["Our DFT code, r²SCAN single point, 2 runs (20 atoms): 10 s (20 k-points) and 14 s (90 k-points) on 4 vCPUs.", "Our DFT code, r²SCAN single point with band energies, 6 runs (20 atoms): from 13 s (48 k-points, bands at 4 k-points) to 35 s (20 k-points, bands at 16 k-points) on 4 vCPUs, summing to 2.1 min.", "Our DFT code, HSE06 single point with band energies (20 atoms, 32 k-points, bands at 2 k-points): 1.9 min on 32 vCPUs (AMD EPYC).", "Our DFT code, r²SCAN DFPT Γ-point phonons, permittivity and Born charges with their ground state (20 atoms, 32 k-points, further k-points of its own for the field's response): 2.3 min on 16 vCPUs (AMD EPYC).", "Our DFT code, r²SCAN DFPT Γ-point phonons with their ground state (20 atoms, 126 k-points): 2.0 min on 16 vCPUs (AMD EPYC).", "pydefect, finite-size charge corrections, 33 runs: 2 to 5 s each on 4 vCPUs, summing to 95 s.", "Its runs, timed or not, include those on the perfect crystal, and the semilocal search for the defect's structures."]}}